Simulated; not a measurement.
{"material": "amorphous SiO₂/largely crystalline HfO₂ with an oxide layer of Mo", "family": "dipole layers between amorphous silica and largely crystalline hafnia", "design": {"dopant": "Mo", "codopant": null, "share": 50}, "added_cations_1e14_per_cm2": {"Mo": 7.26}, "method": "Learned potentials made this structure. NEP89 quenched the two films, and PET-MAD relaxed them, and then, with every mass set to 25 u, melted the middle of the stack at 5000 K, held it at 3200 K for 4.5 ps, cooled it to 1400 K in 9 ps and then to 100 K, and relaxed it. r²SCAN at 500 eV (PAW, Γ point, dipole correction) then relaxed it for up to 12 steps, towards 0.12 eV/Å. Atoms tagged 0 stayed where the potentials put them, and those tagged 2 moved as one body. The undoped stacks' and crystalline oxides' values were calculated beforehand in the DFT code, with the same PAW files. A threshold shift is the vacuum step of a blank, which is the same stack with a layer of HfO₂, less this stack's.", "check_against_measurements": "This method missed its check: for six elements, differences between mean shifts were 0.32 V off, where 0.25 was allowed and predicting no change gives 0.44. That supports a large change's direction, and not its size. The other quantities are unchecked. No measured shift was compared for Mo.", "limits": "There is no silicon channel, gate metal or fixed charge, and the layer was put at the interface by hand. The potentials have no explicit long-range electrostatics. PET-MAD's energies favour large dipoles more than r²SCAN's do, so it probably exaggerates differences between layers. The slab's free faces can set its gap. The melt's height is fixed by an assumed volume for each oxide, which the added thickness mostly repeats.", "note": "This is one small glass. Its step scatters from glass to glass by 0.6 to 1.2 V, depending on the layer, so only the mean of many is a prediction. A state's shares are as the DFT code divides it among the atoms, and another division would give other shares.", "zero_of_the_shifts": "The blank only adds HfO₂ to HfO₂, which should shift nothing, yet its vacuum step lies 0.26 ± 0.05 V from that of the stack with no layer, for an unknown cause. So the zero of these shifts is unsure by about that much, and those from the blank were mostly more negative than the measured ones. This layer's mean shift is negative from the blank and positive from the stack with no layer, so the calculation doesn't show which way it moves a threshold.", "threshold_shift_of_all_cells_V": {"mean": -0.252, "standard_error": 0.083, "cells": 124, "mean_from_the_stack_with_no_layer": 0.008}, "r2SCAN": {"vacuum_step_hafnia_less_silica_eV": -0.757, "slab_gap_eV": 2.088, "highest_filled_state_shares": {"O": 0.93, "Si": 0.0, "Hf": 0.07, "Mo": 0.01}, "lowest_empty_state_shares": {"O": 0.39, "Si": 0.02, "Hf": 0.0, "Mo": 0.58}, "threshold_shift_V": -0.883, "largest_force_left_eV_per_angstrom": 1.794, "dopants": {"Mo": {"effective_coordination_number": 3.97, "oxygen_bond_angstrom": 1.787, "share_of_its_oxygens_on_Si": 0.21, "share_of_its_oxygens_on_Hf": 0.48}}, "Si_O_Si_bridges": 45, "oxygens_on_one_Si": 7, "O_O_bonds": 0}, "HSE06_on_that_structure": {"vacuum_step_hafnia_less_silica_eV": -0.841, "slab_gap_eV": 3.132}, "structure_from_the_learned_potentials": {"cell_angstrom": [10.5, 10.5, 31.0], "elements": "O O Si O Si O Si O O O O Si O Si O O Si O O O O O O Si O O O O Si O O O Si Si Si O O Si O O Si O Si O O Si Si O O Si O Si Si O Si Si O O O O O O O O O O O Si O O Si Si O O Hf Hf O O O Hf Hf O O O O Hf Hf O Hf O Hf Hf O O O O O O O Hf Hf O O O O O O O O O Hf Hf O O O Hf Hf O O Hf O Hf O O O O Hf O Hf Hf O Hf Hf O O O O O Hf O Hf O O O Mo O Mo O O O O O O O O Mo O O Mo O Mo Mo O O O O O O Mo O O Mo O O O O", "tags": "00001100111011010101000000110000100001011011001110101111010001100100101011122122111212212221211121221111211112211212122221222111222112221212122111111111111111111111111111111111", "positions_angstrom": [[2.664, 7.051, 7.573], [5.564, 3.476, 8.044], [6.219, 0.589, 7.074], [2.446, 10.055, 8.984], [3.73, 3.405, 12.022], [6.285, 0.915, 10.55], [6.163, 3.412, 6.544], [1.375, 8.033, 5.54], [8.046, 9.5, 11.084], [6.759, 6.686, 10.133], [10.368, 7.819, 12.183], [8.824, 4.387, 7.362], [5.31, 6.669, 12.329], [5.872, 5.421, 13.19], [7.292, 1.156, 8.186], [0.857, 5.566, 11.101], [5.41, 6.345, 6.05], [4.109, 6.995, 9.964], [6.736, 7.254, 5.741], [0.072, 9.976, 10.096], [0.376, 8.959, 7.792], [8.032, 5.595, 8.042], [9.531, 3.603, 8.602], [0.558, 3.048, 8.624], [3.46, 4.846, 8.622], [6.916, 9.828, 6.34], [4.8, 4.177, 13.008], [7.389, 3.286, 10.297], [0.179, 8.973, 6.193], [4.008, 6.889, 5.356], [3.392, 2.081, 8.644], [5.607, 4.732, 5.726], [0.739, 3.998, 11.425], [7.649, 8.38, 6.532], [3.836, 6.4, 8.5], [9.908, 4.815, 6.221], [5.872, 1.86, 6.077], [9.41, 10.444, 11.051], [5.21, 6.528, 7.649], [1.35, 7.786, 9.96], [8.02, 3.7, 11.771], [7.77, 8.082, 8.142], [5.436, 7.28, 10.839], [9.373, 6.846, 9.925], [9.162, 8.438, 5.894], [3.307, 0.58, 8.022], [7.998, 6.811, 9.101], [8.894, 1.314, 10.36], [7.413, 2.492, 12.767], [0.934, 4.253, 6.116], [0.274, 2.343, 13.589], [4.21, 3.451, 8.908], [7.464, 1.73, 9.724], [6.242, 10.47, 12.922], [1.111, 9.182, 9.188], [6.541, 10.011, 11.342], [0.987, 2.714, 5.494], [4.359, 3.515, 10.538], [1.383, 4.032, 7.645], [1.86, 5.415, 5.482], [4.829, 0.07, 7.77], [1.03, 3.031, 10.148], [9.63, 3.839, 11.809], [2.594, 0.757, 6.567], [7.766, 3.491, 6.562], [7.282, 4.972, 12.465], [0.278, 0.039, 5.687], [2.464, 6.873, 5.953], [5.489, 8.89, 10.959], [0.528, 1.597, 7.876], [0.211, 7.02, 10.84], [1.073, 1.298, 6.346], [5.95, 5.743, 14.776], [8.1, 5.752, 16.654], [9.305, 1.762, 18.086], [2.46, 8.658, 25.223], [0.99, 8.661, 23.83], [5.118, 5.042, 20.04], [8.961, 8.669, 23.622], [2.462, 1.656, 25.222], [8.721, 8.605, 21.557], [10.203, 10.309, 21.876], [7.594, 5.372, 19.772], [1.315, 10.41, 25.644], [2.516, 3.176, 20.73], [2.462, 5.154, 25.22], [10.378, 3.408, 24.107], [10.01, 3.441, 22.014], [7.715, 5.16, 25.207], [3.76, 6.907, 25.593], [5.124, 6.909, 24.117], [3.796, 1.687, 21.512], [3.758, 10.407, 25.598], [5.961, 4.167, 17.418], [9.995, 10.152, 18.349], [5.06, 8.66, 20.153], [8.961, 1.659, 23.625], [7.65, 10.352, 21.676], [0.993, 5.157, 23.824], [5.122, 10.408, 24.12], [3.688, 5.088, 21.422], [7.652, 8.54, 19.675], [10.165, 6.897, 22.049], [2.232, 6.853, 22.013], [3.707, 8.662, 23.637], [2.312, 2.662, 15.41], [7.571, 6.924, 21.731], [4.678, 3.439, 22.098], [10.422, 7.047, 17.474], [6.237, 8.66, 23.824], [5.126, 3.408, 24.117], [8.85, 5.112, 21.43], [10.318, 5.63, 20.035], [6.239, 1.657, 23.83], [2.147, 0.985, 18.891], [10.38, 6.909, 24.106], [3.58, 8.731, 21.487], [9.012, 6.912, 25.575], [6.569, 10.406, 25.642], [7.714, 8.66, 25.209], [8.965, 5.161, 23.622], [6.184, 6.829, 20.172], [1.314, 3.409, 25.644], [9.01, 10.411, 25.586], [3.711, 1.655, 23.636], [5.211, 1.753, 20.086], [0.815, 10.267, 20.113], [2.463, 0.056, 21.354], [7.716, 1.658, 25.213], [10.376, 10.411, 24.11], [3.759, 3.404, 25.593], [6.226, 10.447, 20.197], [8.886, 1.711, 21.451], [6.239, 5.16, 23.823], [6.57, 3.412, 25.638], [1.317, 6.906, 25.638], [4.787, 6.848, 21.877], [9.009, 3.41, 25.578], [9.155, 8.411, 18.245], [3.711, 5.155, 23.637], [6.719, 3.465, 19.454], [0.993, 1.66, 23.828], [6.571, 6.91, 25.637], [4.912, 10.411, 21.964], [6.404, 5.677, 16.666], [9.798, 7.02, 14.595], [6.696, 10.096, 16.668], [9.948, 10.495, 12.554], [7.783, 8.633, 16.824], [10.37, 4.411, 15.592], [10.289, 1.514, 16.281], [2.098, 8.43, 20.013], [5.783, 10.252, 18.175], [7.764, 1.016, 16.693], [4.128, 1.866, 12.528], [0.623, 2.692, 15.22], [8.244, 9.138, 14.211], [7.739, 1.325, 19.614], [0.181, 6.198, 15.863], [10.222, 8.338, 20.091], [2.019, 2.774, 18.918], [5.824, 1.712, 13.26], [1.817, 6.382, 15.535], [5.888, 6.838, 17.91], [2.17, 3.742, 12.241], [5.581, 9.939, 15.401], [0.409, 9.414, 14.935], [3.277, 3.405, 18.009], [9.853, 8.955, 13.697], [2.32, 5.699, 19.847], [5.693, 2.041, 14.875], [1.107, 6.818, 20.564], [0.513, 3.243, 18.115], [10.308, 1.593, 19.998], [8.261, 3.367, 18.261], [7.616, 3.351, 21.296]]}, "structure_after_r2SCAN": {"cell_angstrom": [10.5, 10.5, 31.0], "elements": "O O Si O Si O Si O O O O Si O Si O O Si O O O O O O Si O O O O Si O O O Si Si Si O O Si O O Si O Si O O Si Si O O Si O Si Si O Si Si O O O O O O O O O O O Si O O Si Si O O Hf Hf O O O Hf Hf O O O O Hf Hf O Hf O Hf Hf O O O O O O O Hf Hf O O O O O O O O O Hf Hf O O O Hf Hf O O Hf O Hf O O O O Hf O Hf Hf O Hf Hf O O O O O Hf O Hf O O O Mo O Mo O O O O O O O O Mo O O Mo O Mo Mo O O O O O O Mo O O Mo O O O O", "tags": "00001100111011010101000000110000100001011011001110101111010001100100101011122122111212212221211121221111211112211212122221222111222112221212122111111111111111111111111111111111", "positions_angstrom": [[2.664, 7.051, 7.573], [5.564, 3.476, 8.044], [6.219, 0.589, 7.074], [2.446, 10.055, 8.984], [3.846, 3.331, 11.961], [6.287, 0.811, 10.525], [6.163, 3.412, 6.544], [1.375, 8.033, 5.54], [8.062, 9.422, 11.116], [6.727, 6.677, 10.105], [10.458, 7.767, 12.098], [8.824, 4.387, 7.362], [5.249, 6.514, 12.294], [5.977, 5.322, 13.089], [7.292, 1.156, 8.186], [0.838, 5.422, 11.115], [5.41, 6.345, 6.05], [4.077, 7.022, 9.956], [6.736, 7.254, 5.741], [0.119, 9.93, 10.143], [0.376, 8.959, 7.792], [8.032, 5.595, 8.042], [9.531, 3.603, 8.602], [0.558, 3.048, 8.624], [3.46, 4.846, 8.622], [6.916, 9.828, 6.34], [5.012, 3.969, 12.976], [7.362, 3.197, 10.252], [0.179, 8.973, 6.193], [4.008, 6.889, 5.356], [3.392, 2.081, 8.644], [5.607, 4.732, 5.726], [0.78, 3.815, 11.531], [7.649, 8.38, 6.532], [3.836, 6.4, 8.5], [9.908, 4.815, 6.221], [5.872, 1.86, 6.077], [9.428, 10.363, 11.08], [5.21, 6.528, 7.649], [1.343, 7.69, 9.888], [8.019, 3.661, 11.694], [7.77, 8.082, 8.142], [5.406, 7.227, 10.85], [9.362, 6.793, 9.926], [9.162, 8.438, 5.894], [3.307, 0.58, 8.022], [7.99, 6.804, 9.105], [8.889, 1.232, 10.401], [7.46, 2.523, 12.798], [0.934, 4.253, 6.116], [0.514, 2.577, 12.769], [4.21, 3.451, 8.908], [7.465, 1.648, 9.736], [6.303, 10.498, 12.918], [1.129, 9.137, 9.194], [6.557, 9.953, 11.382], [0.987, 2.714, 5.494], [4.5, 3.477, 10.502], [1.383, 4.032, 7.645], [1.86, 5.415, 5.482], [4.829, 0.07, 7.77], [1.049, 2.96, 10.149], [9.58, 3.863, 11.686], [2.594, 0.757, 6.567], [7.766, 3.491, 6.562], [7.336, 4.992, 12.296], [0.278, 0.039, 5.687], [2.464, 6.873, 5.953], [5.499, 8.821, 11.068], [0.528, 1.597, 7.876], [0.248, 6.873, 10.788], [1.073, 1.298, 6.346], [6.196, 5.568, 14.665], [8.525, 5.244, 16.505], [9.566, 1.059, 17.47], [2.77, 7.902, 24.722], [1.299, 7.905, 23.329], [5.429, 4.288, 19.584], [9.27, 7.913, 23.122], [2.772, 0.9, 24.722], [9.058, 7.882, 21.066], [10.53, 9.582, 21.354], [7.896, 4.627, 19.332], [1.624, 9.653, 25.143], [2.82, 2.33, 20.12], [2.771, 4.398, 24.72], [10.687, 2.651, 23.607], [10.35, 2.695, 21.491], [8.024, 4.403, 24.706], [4.069, 6.151, 25.092], [5.434, 6.152, 23.617], [4.106, 0.932, 21.002], [4.067, 9.651, 25.097], [6.311, 3.633, 16.985], [10.188, 9.452, 17.774], [5.372, 7.919, 19.723], [9.27, 0.902, 23.124], [7.975, 9.618, 21.208], [1.302, 4.401, 23.324], [5.431, 9.652, 23.619], [3.978, 4.339, 20.928], [7.955, 7.814, 19.243], [10.533, 6.146, 21.528], [2.569, 6.13, 21.505], [4.016, 7.906, 23.136], [2.416, 2.103, 14.792], [7.941, 6.182, 21.298], [4.952, 2.681, 21.593], [10.954, 6.633, 16.899], [6.546, 7.903, 23.323], [5.435, 2.651, 23.616], [9.188, 4.373, 20.926], [10.583, 4.987, 19.466], [6.548, 0.9, 23.33], [2.449, 0.117, 18.27], [10.689, 6.152, 23.605], [3.862, 7.981, 20.994], [9.321, 6.155, 25.075], [6.878, 9.65, 25.141], [8.023, 7.904, 24.708], [9.274, 4.404, 23.122], [6.506, 6.095, 19.806], [1.624, 2.652, 25.143], [9.319, 9.655, 25.085], [4.02, 0.899, 23.136], [5.561, 1.012, 19.598], [1.119, 9.524, 19.566], [2.763, -0.706, 20.802], [8.025, 0.901, 24.712], [10.686, 9.655, 23.609], [4.068, 2.648, 25.092], [6.572, 9.692, 19.716], [9.245, 0.967, 20.922], [6.548, 4.403, 23.322], [6.879, 2.656, 25.138], [1.626, 6.15, 25.138], [5.106, 6.075, 21.412], [9.318, 2.654, 25.078], [9.411, 7.686, 17.755], [4.02, 4.398, 23.136], [7.013, 2.724, 19.021], [1.302, 0.903, 23.327], [6.88, 6.154, 25.136], [5.205, 9.679, 21.469], [6.807, 5.196, 16.435], [9.607, 6.706, 14.28], [6.945, 9.357, 16.126], [9.928, 10.389, 12.611], [7.977, 7.838, 16.385], [10.824, 4.138, 15.14], [10.251, 1.209, 15.363], [2.407, 7.655, 19.475], [6.158, 9.467, 17.711], [7.976, 0.32, 16.202], [4.152, 1.801, 12.502], [0.783, 2.395, 14.559], [8.078, 8.871, 14.031], [8.094, 0.572, 19.109], [0.436, 5.974, 15.214], [10.527, 7.65, 19.564], [2.326, 1.896, 18.321], [5.848, 1.727, 13.271], [1.886, 6.413, 14.422], [6.151, 6.255, 17.68], [2.387, 3.882, 12.166], [5.628, 9.298, 15.06], [0.264, 8.996, 14.94], [3.612, 2.504, 17.43], [9.754, 8.731, 13.602], [2.616, 4.892, 19.385], [5.723, 1.827, 14.91], [1.427, 6.082, 20.044], [0.844, 2.351, 17.42], [10.658, 0.858, 19.435], [8.529, 2.634, 17.768], [7.951, 2.592, 20.794]]}, "run_times": ["melt and quench of 2 cells with the learned potential PET-MAD, 64 runs (176 atoms): 2,245 to 7,920 s each on 4 vCPUs (AMD EPYC, Intel Xeon).", "r²SCAN relaxation, 128 runs (176 atoms): 134 to 1,519 s each on 16 vCPUs (AMD EPYC, Intel Xeon).", "HSE06 single point, 4 runs (176 atoms): 613 to 1,022 s each on 16 vCPUs (AMD EPYC, Intel Xeon)."]}